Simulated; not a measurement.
{"formula": "Cd4ZnSe5", "space_group": "R3m", "property": "point defect", "of": {"defect": "Se on Zn's site"}, "method": {"name": "HSE06 supercell at one k-point, with the atoms held where r²SCAN+rVV10 left them after a search in PBEsol, and corrected for its size", "program": "VASP 6.6.1, with our DFT code for the band gap and the permittivities, and pydefect 0.10.1 for the correction"}, "notes": ["Charges from +4 to −2 were calculated, in a supercell of 70 atoms whose images lie 11.2 Å apart. There, at one mean-value k-point, away from Γ, VASP relaxed 27 defect structures with PBEsol, and then, with r²SCAN+rVV10, the best at each charge that the defect held. A relaxation stops, often at its first step in the second functional, once it is predicted to gain under 4 meV more in the first or 8 meV in the second, and that gain is counted. One that runs out of steps may have up to 50 meV left. The size correction (after Kumagai and Oba) uses a static permittivity of 9.7 to 10.1 by axis.", "Only the nearest neighbours are listed, so longer bonds may be left out."], "caution": "The crystal's structure or ground state is in some doubt; see the notes after the results.", "values": {"host_band_gap_eV": 1.57, "stable_charges": [1, 0], "transition_levels": [{"charges": "+1/0", "above_valence_band_eV": 0.29, "below_conduction_band_eV": 1.28}]}, "structure": {"cell": {"a": 4.24, "c": 52.336}, "sites": [["Cd", "3a", 0, 0, 0], ["Cd", "3a", 0, 0, 0.1965], ["Cd", "3a", 0, 0, 0.4018], ["Cd", "3a", 0, 0, 0.5983], ["Zn", "3a", 0, 0, 0.7986], ["Se", "3a", 0, 0, 0.0503], ["Se", "3a", 0, 0, 0.2468], ["Se", "3a", 0, 0, 0.4523], ["Se", "3a", 0, 0, 0.6485], ["Se", "3a", 0, 0, 0.8452]], "relaxed_in": "r²SCAN+rVV10", "starting_structure": "a calculated one from the Alexandria database"}, "ground_state": {"method": "r²SCAN+rVV10", "program": "our DFT code", "energy_above_hull_meV_per_atom": 18, "magnetic_order": "none"}, "notes_on_the_results": {"notes": ["VASP then ran HSE06 on five of the defect's structures and on the perfect cell, with the atoms held. Those are the states that were stable in r²SCAN or might become so, and the hybrid hasn't tested any other charge. The valence-band top is the perfect cell's highest level, moved by r²SCAN's step from its k-point to the true top, and the gap of 1.6 eV is HSE06's by our DFT code.", "As the Fermi level rises through the gap, the defect's charge goes from +1 to 0. (+1/0) lies 0.29 eV above the valence-band top and 1.28 eV below the conduction-band bottom. No negative state was found to be stable in the gap (though the crossing (0/−1) lies only 0.11 eV inside the conduction band).", "Counting from the valence-band top, the study from r²SCAN+rVV10's energies, in the same gap, has (+1/0) at 0.29 eV; (0/−1) at 1.48 eV.", "At a charge of +1, with one unpaired electron and 69% of the atoms' spin on two Se, it has 3 Se at 2.42 to 2.70 Å, where Zn had 4 Se at 2.44 to 2.54 Å (of which 1 Se is now 3.25 Å away), and lies 0.5 Å off the site. At a charge of 0, it has 3 Se at 2.45 to 2.66 Å, where Zn had 4 Se at 2.44 to 2.54 Å (of which 1 Se is now 3.57 Å away), and lies 0.9 Å off the site.", "The remaining notes are on the crystal's structure and ground state.", "At its size, the gap in r²SCAN+rVV10 is typically 20 to 40% too narrow, by our tests, and can be under half the real one."], "on_the_method": {"known_error": "This sort of defect wasn't checked systematically, but donors' levels deeper than 0.1 eV were 0.3 eV from measured ones on average, and anion vacancies' 0.5 eV."}}, "run_times": {"this_property": ["Our DFT code, r²SCAN single point, 2 runs (10 atoms): 15 s (49 k-points) and 31 s (169 k-points) on 4 vCPUs (AMD EPYC).", "Our DFT code, r²SCAN single point with band energies, 2 runs (10 atoms, 49 k-points): 15 s (bands at 3 k-points) and 25 s (bands at 28 k-points) on 4 vCPUs (AMD EPYC).", "Our DFT code, HSE06 single point (10 atoms, 64 k-points): 83 s on 16 vCPUs (Intel Xeon).", "Our DFT code, r²SCAN single point with band energies (10 atoms, 100 k-points, bands at 4 k-points): 15 s on 4 vCPUs (Intel Xeon 6975P-C).", "Our DFT code, r²SCAN DFPT Γ-point phonons, permittivity and Born charges with their ground state (10 atoms, 100 k-points, 200-point k-mesh for the density and further k-points of its own for the field's response): 6.9 min on 4 vCPUs (Intel Xeon Platinum 8488C).", "pydefect, finite-size charge corrections, 29 runs: 2 to 4 s each on 4 vCPUs, summing to 62 s.", "Its runs, timed or not, include those on the perfect crystal, and the semilocal search for the defect's structures."]}}